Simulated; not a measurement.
{"formula": "Ge2Br3Cl", "space_group": "C2/m", "property": "effective masses", "method": {"name": "r²SCAN+rVV10 without spin–orbit coupling or phonons, as the bare bands' conductivity masses, averaged over each edge's carriers at 300 K", "program": "The DFT code and BoltzTraP2 26.3.1", "known_error": "In our tests against HSE06 with spin–orbit coupling, r²SCAN's mean masses were 8% off for the electrons of 12 semiconductors and 13% off for the holes of nine, which were mostly too light."}, "notes": ["A carrier's mass is the harmonic mean over directions.", "The distance to the next band is the least at one k-point, among the states within 0.1 eV of the edge.", "Coordinates of k are in the reciprocal axes of the conventional cell.", "The remaining notes are on the crystal's structure and ground state.", "The gap of a halide in r²SCAN+rVV10 is typically 25 to 35% too narrow, by our tests."], "values": {"electron_mass_mₑ": 0.48, "electron_masses_by_direction_mₑ": {"along b": 0.29, "at 16° from the normal to the bc plane": 0.45, "at 16° from c": 1.8}, "electron_density_of_states_mass_mₑ": 0.58, "effective_density_of_conduction_states_at_300_K_per_cm3": 1.1e+19, "conduction_bottom_at": "zone-boundary point k = (1, 0, 0)", "distance_to_the_next_conduction_band_eV": 0.41, "hole_mass_mₑ": 1.5, "hole_masses_by_direction_mₑ": {"at 5° from a": 1.1, "at 5° from the normal to the ab plane": 1.7, "along b": 2.0}, "hole_density_of_states_mass_mₑ": 2.2, "effective_density_of_valence_states_at_300_K_per_cm3": 8e+19, "valence_top_at": "near k = (1, 0.11, 0)", "distance_to_the_next_valence_band_eV": 0.25}, "structure": {"cell": {"a": 17.485, "b": 3.942, "c": 12.639, "beta": 125.81}, "sites": [["Ge", "4i", 0.1114, 0, 0.3675], ["Ge", "4i", 0.3787, 0, 0.1041], ["Br", "4i", 0.0515, 0, 0.6811], ["Br", "4i", 0.1748, 0, 0.0725], ["Br", "4i", 0.3317, 0, 0.4565], ["Cl", "4i", 0.4651, 0, 0.8366]], "relaxed_in": "r²SCAN+rVV10", "starting_structure": "a calculated one from the Alexandria database"}, "ground_state": {"method": "r²SCAN+rVV10", "program": "dft", "energy_above_hull_meV_per_atom": 26, "magnetic_order": "none"}, "run_times": {"this_property": ["r²SCAN+rVV10 single point with band energies, 6 runs (12 atoms, 36 k-points): from 10 s (bands at 174 k-points) to 35 s (bands at 320 k-points) on 16 vCPUs, summing to 1.7 min.", "r²SCAN+rVV10 single point with band energies (12 atoms, 36 k-points, bands at 1 k-point): 13 s on 4 vCPUs (Intel Xeon).", "BoltzTraP2, band interpolation and Boltzmann transport (12 atoms, 5 bands, 683 irreducible k-points): 31 s on 4 vCPUs (AMD EPYC).", "Together these used 30 vCPU-minutes."]}}